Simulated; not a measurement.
{"formula": "Li8SnO6", "space_group": "R-3", "property": "Seebeck coefficient against doping and temperature", "of": {"carriers": "holes"}, "method": {"name": "Boltzmann equation at a constant relaxation time, on r²SCAN's bands with spin–orbit coupling", "program": "The DFT code and BoltzTraP2 26.3.1", "known_error": "In our only tests with gaps over 1 eV in r²SCAN, on three oxides and TiCoSb, whose gaps reach 2.2 eV, it fell short of all 14 measured coefficients, typically by a third."}, "notes": ["BoltzTraP2 interpolated the bands from 165 k-points that symmetry leaves distinct, and misses further points near the edges by about 2 meV.", "Each mass is that of one parabolic band with as many holes and the same conductivity or Seebeck coefficient.", "The values without an axis are for grains of all orientations side by side.", "While one sign of carrier conducts, the coefficient depends on how the relaxation time changes with energy, and not on its length. The second set of values has scattering in proportion to the density of states, which in doped crystals missed measurements by more, nearly always falling short, and sometimes had the wrong sign.", "Doping only moves the Fermi level in the static crystal's bands, which is crude at 10²¹ per cm³. Phonon drag and polarons are left out, and whether the crystal can be so doped or so heated isn't calculated.", "The remaining notes are on the crystal's structure and ground state.", "The gap in r²SCAN is typically 20 to 30% too narrow, by our tests."], "caution": "Some of these results are doubtful; see the notes after them.", "structure": {"cell": {"a": 5.44, "c": 15.24}, "sites": [["Li", "6c", 0, 0, 0.3449], ["Li", "18f", -0.0195, 0.3552, 0.1205], ["Sn", "3a", 0, 0, 0], ["O", "18f", -0.0125, 0.3039, 0.9188]], "relaxed_in": "r²SCAN", "starting_structure": "a measured one from the Crystallography Open Database"}, "values": {"net_doping_per_cm3": [1e+18, 1e+19, 1e+20, 1e+21], "seebeck_coefficient_microvolt_per_K": {"300 K": [778, 580, 382, 193], "600 K": [860, 661, 463, 267], "900 K": [899, 701, 503, 305]}, "seebeck_coefficient_with_scattering_by_density_of_states_microvolt_per_K": {"300 K": [722, 523, 326, 141], "600 K": [814, 616, 418, 224], "900 K": [865, 666, 468, 272]}, "seebeck_coefficient_by_axis_microvolt_per_K": {"a": {"300 K": [768, 570, 373, 182], "600 K": [849, 651, 453, 257], "900 K": [892, 694, 495, 298]}, "c": {"300 K": [827, 628, 431, 242], "600 K": [893, 695, 497, 298], "900 K": [920, 722, 524, 325]}}, "conductivity_over_relaxation_time_1e18_per_ohm_m_s": {"300 K": [0.0087, 0.087, 0.86, 7.8], "600 K": [0.0059, 0.059, 0.58, 5.6], "900 K": [0.0045, 0.045, 0.45, 4.3]}, "conductivity_over_relaxation_time_by_axis_1e18_per_ohm_m_s": {"a": {"300 K": [0.011, 0.11, 1.1, 9.5], "600 K": [0.0067, 0.067, 0.67, 6.3], "900 K": [0.0049, 0.049, 0.49, 4.7]}, "c": {"300 K": [0.0043, 0.043, 0.43, 4.3], "600 K": [0.0041, 0.041, 0.41, 4.1], "900 K": [0.0036, 0.036, 0.36, 3.5]}}, "fermi_level_below_the_valence_band_top_eV": {"300 K": [-0.18, -0.12, -0.06, 0.01], "600 K": [-0.41, -0.29, -0.18, -0.05], "900 K": [-0.67, -0.49, -0.31, -0.13]}, "conductivity_mass_in_electron_masses": {"300 K": [3.2, 3.3, 3.3, 3.6], "600 K": [4.8, 4.8, 4.8, 5.0], "900 K": [6.3, 6.3, 6.3, 6.5]}, "seebeck_mass_in_electron_masses": {"300 K": [9.1, 9.1, 9.1, 9.0], "600 K": [8.5, 8.5, 8.5, 8.4], "900 K": [7.7, 7.7, 7.7, 7.6]}, "highest_power_factor_over_relaxation_time_1e10_W_per_m_K2_s": {"300 K": 29, "600 K": 40, "900 K": 40}, "doping_at_that_power_factor_per_cm3": {"300 K": 1e+21, "600 K": 1e+21, "900 K": 1e+21}, "seebeck_coefficient_at_that_power_factor_microvolt_per_K": {"300 K": 193, "600 K": 267, "900 K": 305}, "gap_of_these_bands_eV": 4.88}, "ground_state": {"method": "r²SCAN", "program": "dft", "energy_above_hull_meV_per_atom": 0, "magnetic_order": "none"}, "notes_on_the_results": {"notes": ["The bands have a gap of 4.88 eV, against a gap of 4.88 eV without spin–orbit coupling.", "Within 0.3 eV of their top, the valence bands have maxima at a point near k = (0.19, −0.1, 0.64) (6 valleys), at the zone-boundary point k = (0, 0, 1.5) (one valley, 0.04 eV lower), at a point near k = (0.2, −0.11, 0.06) (one valley, 0.06 eV lower), at Γ (one valley, 0.11 eV lower) and further off at other points. Here k is in the reciprocal axes of the conventional cell. Valleys with a barrier of under 15 meV between them count as one.", "The highest power factor is sought among the dopings of 10¹⁷ to 10²¹ per cm³ that give the coefficient the carriers' own sign, and leave the Fermi level within 0.5 eV of the gap. At 300, 600 and 900 K it is still rising at one of those limits."]}, "run_times": {"this_property": ["r²SCAN+SOC single point with band energies, 3 runs (15 atoms, 81 k-points): from 5 s (bands at 3 k-points) to 20 s (bands at 142 k-points) on 16 vCPUs (Intel Xeon), summing to 33 s.", "BoltzTraP2, band interpolation and Boltzmann transport (15 atoms, 11 bands, 165 irreducible k-points): 9 s on 4 vCPUs (AMD EPYC).", "BoltzTraP2, band interpolation and search for valleys (15 atoms, 11 bands, 165 irreducible k-points): 5 s on 4 vCPUs (AMD EPYC).", "Together these used 9.7 vCPU-minutes."]}}